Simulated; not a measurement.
{"formula": "Nb5VRh2", "space_group": "P-4m2", "property": "electric field gradients and quadrupole couplings", "method": {"name": "r²SCAN", "program": "dft", "known_error": "In our tests on 74 crystals, none a known magnet or with a U, 83 quadrupole couplings lay typically 10% from the measured ones, but small ones can be far off, and in four salts with nearly degenerate d orbitals Fe's Mössbauer splittings were mostly 1.6 to 3 times too large."}, "notes": ["The gradients are for atoms at rest. Vzz is the tensor's principal value of largest size. A coupling is the size of eQVzz/h, for the isotope's tabulated quadrupole moment Q (Stone, IAEA, INDC(NDS)-0833, 2021). A site's number counts its element's sites in the structure's order.", "The gradients are those of the magnetic state, whose order, uneven filling of the orbitals or slight distortion can give a site a gradient or an asymmetry that the structure's symmetry forbids. Where it makes a site's atoms differ, the largest is given. An NQR line leaves out the hyperfine field of that order, which would split it.", "The remaining notes are on the crystal's structure and ground state.", "r²SCAN can give a metal moments that are too large, or that the real one lacks, and can choose the wrong order."], "caution": "Some of these results are doubtful; see the notes after them.", "structure": {"cell": {"a": 5.104, "c": 5.064}, "sites": [["Nb", "1a", 0, 0, 0], ["Nb", "4k", 0.249, 0.5, 0.2554], ["V", "1d", 0, 0, 0.5], ["Rh", "2g", 0, 0.5, 0.7533]], "relaxed_in": "r²SCAN", "starting_structure": "a calculated one from the Open Quantum Materials Database"}, "values": {"sites": {"Nb1": {"Vzz_1e21_V_per_m2": 8.07, "asymmetry": 0.0, "Vzz_axis": "along c (towards a neighbouring V)", "isotope": "93Nb", "quadrupole_coupling_size_MHz": 62.5, "highest_NQR_line_MHz": 10.4}, "Nb2": {"Vzz_1e21_V_per_m2": 10.7, "asymmetry": 0.09, "Vzz_axis": "at right angles to c (towards a neighbouring Nb)", "isotope": "93Nb", "quadrupole_coupling_size_MHz": 82.6, "highest_NQR_line_MHz": 13.8}, "V": {"Vzz_1e21_V_per_m2": 1.32, "asymmetry": 0.0, "isotope": "51V", "quadrupole_coupling_size_MHz": 1.66, "highest_NQR_line_MHz": 0.357}, "Rh": {"Vzz_1e21_V_per_m2": -1.24, "asymmetry": 0.39}}}, "ground_state": {"method": "r²SCAN", "program": "dft", "energy_above_hull_meV_per_atom": 29, "magnetic_order": "ferromagnetic", "kind_of_order_is_decided_in_this_method": false}, "notes_on_the_results": {"notes": ["By Löwdin's projections, Nb1's d orbitals hold 4.31 electrons, and dxy + dx²−y² − (dxz + dyz)/2 − dz² is −0.40, with z along the axis of Vzz; Nb2's d orbitals hold 4.32 electrons, and dxy + dx²−y² − (dxz + dyz)/2 − dz² is −0.40, with z along the axis of Vzz. These counts move charge from anions to cations, so they compare only between sites with like neighbours, and to about 0.03 electron. A positive imbalance makes Vzz more positive, but uneven p orbitals, which aren't counted, often outweigh it.", "At V and Rh, a coarser mesh of k-points may change the gradient by up to a quarter, or by 0.04 × 10²¹ V/m² where it is small.", "The remaining notes are on the crystal's structure and ground state.", "The magnetic order is undecided, since the lowest states are too close to rank with confidence."]}, "run_times": {"this_property": ["r²SCAN single point with electric field gradients, 2 runs (8 atoms, spin-polarised): 71 s (1,400 k-points) and 1.9 min (2,816 k-points) on 16 vCPUs (AMD EPYC).", "r²SCAN single point (8 atoms, 768 k-points, spin-polarised): 2.8 min on 4 vCPUs (AMD EPYC).", "Together these used 61 vCPU-minutes."]}}